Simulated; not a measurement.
{"formula": "PdPtAu", "space_group": "P3m1", "property": "electric field gradients and quadrupole couplings", "method": {"name": "r²SCAN", "program": "our DFT code", "known_error": "These runs use our DFT code's usual PAW data, as the ground state did."}, "notes": ["The gradients are for atoms at rest. Vzz is the tensor's principal value of largest size. A coupling is the size of eQVzz/h, for the isotope's tabulated quadrupole moment Q (Stone, IAEA, INDC(NDS)-0833, 2021).", "Spin–orbit coupling is left out, which can move the gradients at and beside Pt and Au. In our tests it moved some heavy elements' by next to nothing, and Bi's in Bi₂Se₃ by over half.", "We haven't compared a gradient at Pt with measurement, so the known error doesn't cover it.", "The gradients are those of the magnetic state, whose order, uneven filling of the orbitals or slight distortion can give a site a gradient or an asymmetry that the structure's symmetry forbids. Where it makes a site's atoms differ, the largest is given. An NQR line leaves out the hyperfine field of that order, which would split it."], "caution": "Some of these results are doubtful; see the notes after them.", "structure": {"cell": {"a": 2.807, "c": 6.97}, "sites": [["Pd", "1a", 0, 0, 0], ["Pt", "1b", "1/3", "2/3", 0.3242], ["Au", "1c", "2/3", "1/3", 0.6668]], "relaxed_in": "r²SCAN", "starting_structure": "a calculated one from the Materials Project"}, "values": {"sites": {"Pd": {"Vzz_1e21_V_per_m2": -1.45, "asymmetry": 0.0, "isotope": "105Pd", "quadrupole_coupling_size_MHz": 23.1, "highest_NQR_line_MHz": 6.94}, "Pt": {"Vzz_1e21_V_per_m2": -6.79, "asymmetry": 0.0}, "Au": {"Vzz_1e21_V_per_m2": -0.63, "asymmetry": 0.0, "Vzz_axis": "along c", "isotope": "197Au", "quadrupole_coupling_size_MHz": 8.27, "highest_NQR_line_MHz": 4.14}}}, "ground_state": {"method": "r²SCAN", "program": "our DFT code", "energy_above_hull_meV_per_atom": 61, "magnetic_order": "ferromagnetic", "kind_of_order_is_decided_in_this_method": false}, "notes_on_the_results": {"notes": ["By Löwdin's projections in our DFT code, Au's d orbitals hold 9.73 electrons, and dxy + dx²−y² − (dxz + dyz)/2 − dz² is +0.01, with z along the axis of Vzz. These counts move charge from anions to cations, so they compare only between sites with like neighbours, and to about 0.03 electron. A positive imbalance makes Vzz more positive, but uneven p orbitals, which aren't counted, often outweigh it.", "The gradient at Pd and Pt is what is left of large parts that cancel. In our repeats of gradients over 0.3 × 10²¹ V/m² that passed our other checks, our DFT code's and VASP's sizes differed by over a quarter at 3 of 36 sites of Pd.", "The gradient at Au is less sure than the known error says. Those of linear gold(I) were 11 to 38% too small, and those of square-planar gold(III) up to 1.9 mm/s off, most of all where the measured one is near zero.", "At Pd and Pt, a coarser mesh of k-points may change the gradient by up to a quarter, or by 0.04 × 10²¹ V/m² where it is small.", "The remaining notes are on the crystal's structure and ground state.", "The magnetic order is undecided, since the lowest states are too close to rank with confidence. DFT often gives a metal weak moments that the real one lacks, so this one's may not be real.", "The moments vanish in a run with spin–orbit coupling, so the magnetic order that is given may exist only without it."]}, "run_times": {"this_property": ["Our DFT code, r²SCAN single point with electric field gradients (3 atoms, 23,814 k-points, spin-polarised): 5.1 min on 16 vCPUs (Intel Xeon).", "Our DFT code, r²SCAN single point with electric field gradients on a coarser k-mesh as a check (3 atoms, 9,000 k-points, spin-polarised): 2.6 min on 4 vCPUs (Intel Xeon).", "Our DFT code, r²SCAN single point (3 atoms, 4,608 k-points, spin-polarised): 2.1 min on 4 vCPUs (AMD EPYC).", "Together these used 1.7 vCPU-hours."]}}